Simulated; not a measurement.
{"formula": "SrGa2As2O7", "space_group": "R32", "property": "band gap under pressure", "method": {"name": "r²SCAN, from cells of slightly less and more volume with the shape and atoms relaxed, at 0 K", "program": "dft", "known_error": "In our tests of r²SCAN on nine mostly stiff crystals without moments, the gap's dE/d ln V was on average 1.0 eV from the measured one and its dE/dP 7 meV per GPa, though a soft crystal's error per GPa can be many times that."}, "notes": ["The remaining notes are on the crystal's structure and ground state.", "The gap in r²SCAN is typically 20 to 30% too narrow, by our tests."], "caution": "Some of these results are doubtful; see the notes after them.", "values": {"gap_slope_with_pressure_meV_per_GPa": -5.2, "gap_slope_with_log_volume_eV": 0.35, "least_direct_gap_slope_with_log_volume_eV": -0.25, "hydrostatic_bulk_modulus_GPa": 66.3}, "structure": {"cell": {"a": 5.26, "c": 24.33}, "sites": [["Sr", "3a", 0, 0, 0], ["Ga", "6c", 0, 0, 0.4275], ["As", "6c", 0, 0, 0.231], ["O", "3b", 0, 0, 0.5], ["O", "18f", 0.0209, 0.4006, 0.9353]], "relaxed_in": "r²SCAN", "starting_structure": "a calculated one from the Open Quantum Materials Database"}, "ground_state": {"method": "r²SCAN", "program": "dft", "energy_above_hull_meV_per_atom": 10, "band_gap_eV": 4.5, "magnetic_order": "none"}, "notes_on_the_results": {"notes": ["With 2% less and more volume (steps of 0.02 in ln V), and the shape and atoms relaxed, the pressure changes by +1.37 and −1.28 GPa, which is a bulk modulus of 66.3 GPa. Each 1% of volume changes a by 0.24% and c by 0.52%.", "The r²SCAN gap changes by −10 meV when squeezed and by +4 meV when stretched, so dE/d ln V is 0.35 eV and dE/dP is −5.2 meV per GPa. The two sides differ, so that slope is rough.", "The least direct gap changes by +3 meV when squeezed and by −8 meV when stretched, so its dE/d ln V is −0.25 eV and its dE/dP is 3.8 meV per GPa. The two sides differ, so that slope is rough.", "A slope of under 1 eV in the volume is within the method's error, so even its sign is unsure."]}, "run_times": {"this_property": ["r²SCAN relaxation in a fixed cell, 5 runs (12 atoms, 196 k-points): from 7 s (1 step) to 16 s (5 steps) on 16 vCPUs (AMD EPYC), summing to 57 s.", "r²SCAN single point with band energies, 3 runs (12 atoms, 49 k-points, bands at 29 k-points): 12 to 13 s each on 4 vCPUs (AMD EPYC), summing to 38 s.", "Together these used 18 vCPU-minutes."]}}